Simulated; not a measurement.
{"formula": "Cs3SrPu2Br9", "space_group": "P-3m1", "property": "band gap", "method": {"name": "HSE06, without phonons or spin–orbit coupling", "program": "dft", "known_error": "We have no test on such magnets, and in our tests on four magnetic dioxides of actinides HSE06 missed the measured gap by 0.3 eV on average."}, "notes": ["HSE06 with spin–orbit coupling isn't set up here for magnets.", "Spin–orbit coupling, which is left out, splits a partly filled f shell, and may change this gap markedly.", "The remaining notes are on the crystal's structure and ground state.", "A partly filled 5f shell has several states in r²SCAN, and a calculation can end in one that is up to 0.1 eV per atom above the lowest, with another gap and another ranking of the magnetic orders. In our tests, r²SCAN's volumes for metals with moments on plutonium ran from 6% too small to 10% too large. In our tests, r²SCAN put plutonium's dihalides, Pu₂Cl₅ and Pu₂Br₅ 50 to 150 meV per atom below mixtures of the metal and the trihalide. That is doubtful, since a study of the phase diagram of Pu and PuCl₃ found no lower chloride (Los Alamos report LADC-5728).", "The ground state's moments on plutonium are the spins alone, without the orbital moments that spin–orbit coupling brings. The real moments on plutonium, and their order, may be quite different, and in many such metals they vanish.", "DFT can miss strong correlation in the 5f bands of plutonium, so the real states at the Fermi level may be quite different.", "Without a U, r²SCAN+rVV10 can turn an insulating oxide or halide with moments into a metal.", "r²SCAN+rVV10 can give a metal moments that are too large, or that the real one lacks, and can choose the wrong order."], "caution": "The crystal's structure or ground state is in some doubt; see the notes after the results.", "structure": {"cell": {"a": 8.334, "c": 10.153}, "sites": [["Cs", "1a", 0, 0, 0], ["Cs", "2d", "1/3", "2/3", 0.329], ["Sr", "1b", 0, 0, 0.5], ["Pu", "2d", "1/3", "2/3", 0.8347], ["Br", "3e", 0.5, 0, 0], ["Br", "6i", 0.1664, 0.8336, 0.6692]], "relaxed_in": "r²SCAN+rVV10", "starting_structure": "a calculated one from the Alexandria database"}, "values": {"band_gap_eV": 1.1, "gap_type": "direct", "valence_top_at": "Γ", "conduction_bottom_at": "Γ", "least_direct_gap_eV": 1.1, "band_gap_with_spin_orbit_eV": null}, "ground_state": {"method": "r²SCAN+rVV10", "program": "dft", "energy_above_hull_meV_per_atom": 48, "band_gap_eV": 0.0, "band_gap_with_spin_orbit_eV": 0.0, "magnetic_order": "ferromagnetic", "kind_of_order_is_decided_in_this_method": false}, "notes_on_the_results": {"notes": ["Both edges belong to the majority spin.", "The structure was relaxed as a metal's, since r²SCAN+rVV10 leaves it no gap.", "The remaining notes are on the crystal's structure and ground state.", "The magnetic order is undecided, since the lowest states are too close to rank with confidence.", "Spin–orbit coupling takes the ground state's density of states at the Fermi level from 0.04 to 0.33 per eV per atom."]}, "run_times": {"this_property": ["HSE06 single point with band energies, 2 runs (15 atoms, 36 k-points, bands at 3 k-points, spin-polarised): 3.2 to 6.7 min each on 32 vCPUs (Intel Xeon).", "PBEsol+U single point, 2 runs (15 atoms, 9 k-points, spin-polarised): 15 to 18 s each on 4 vCPUs (Intel Xeon).", "PBEsol+U search for the lowest filling of the orbitals (15 atoms, 9 k-points, spin-polarised, light settings): 44 s on 4 vCPUs (Intel Xeon).", "Together these used 5.4 vCPU-hours."]}}